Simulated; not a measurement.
{"formula": "Cu2GaAlTe4", "space_group": "I-42m", "property": "second-order optical susceptibility", "method": {"name": "r²SCAN perturbation theory to third order, for the electrons at low frequency with the ions held, on the structure from r²SCAN+rVV10", "program": "The DFT code, with our own scripts for the figures over directions", "known_error": "The error of these figures isn't known, since our tests against measurement counted no such run."}, "notes": ["The response has local fields but no excitons, and keeps r²SCAN's own gap, which is about 0.5 eV on its k-mesh, though a mesh can miss the band edges.", "Copper's filled 3d levels lie too high in r²SCAN, which often makes the gap far too narrow, so the electrons' response may be several times too large.", "A direction in square brackets is a lattice vector's.", "The values leave out spin–orbit coupling.", "The remaining notes are on the crystal's structure and ground state.", "r²SCAN+rVV10 puts Cu's and Ag's filled d levels too high, so such a compound's gap is typically 0.6 to 1.1 eV too narrow, and can close.", "With spin–orbit coupling a gap in r²SCAN+rVV10 is usually too narrow, so it needn't be nearer the real one than the gap without."], "caution": "Some of these results are doubtful; see the notes after them.", "values": {"powder_d_pm_per_V": null, "largest_d_with_pump_and_harmonic_polarised_alike_pm_per_V": null}, "structure": {"cell": {"a": 5.981, "c": 12.055}, "sites": [["Cu", "4d", 0, 0.5, 0.25], ["Ga", "2a", 0, 0, 0], ["Al", "2b", 0, 0, 0.5], ["Te", "8i", 0.2496, 0.2496, 0.3683]], "relaxed_in": "r²SCAN+rVV10", "starting_structure": "a calculated one from the Alexandria database"}, "ground_state": {"method": "r²SCAN+rVV10", "program": "dft", "energy_above_hull_meV_per_atom": 9, "magnetic_order": "none"}, "notes_on_the_results": {"notes": ["This run failed a check, so its figures are only in these notes, as calculated, and aren't given as values. In r²SCAN+rVV10 the least direct gap is only 0.63 eV, under our limit of 0.7 eV, below which a response of third order depends strongly on the gap, and may not be converged.", "d = χ⁽²⁾/2 in pm/V, with x, y and z along a, b and c: d₁₄ = −159, and symmetry gives the rest.", "Kurtz and Perry's root mean square over orientations, as for a powder, is 134 pm/V. With the pump and its harmonic polarised alike, d reaches 183 pm/V, along [221].", "The electrons' refractive index at low frequency is 3.153 for light polarised across c and 3.258 along it. Miller's ratio, the powder's d over the cube of the mean susceptibility of 9.16, is 0.174 pm/V. The run bounds its own numerical error at 0.14 pm/V in an entry of d."]}, "run_times": {"this_property": ["r²SCAN DFPT Raman tensors and χ⁽²⁾ with their ground state (8 atoms, 4×4×4 k-mesh, 7×7×7 k-mesh for the density and further k-points of its own for the field's response): 13 min on 16 vCPUs (AMD EPYC)."]}}